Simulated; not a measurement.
{"formula": "BeTe", "space_group": "P6_3mc", "property": "point defect", "of": {"defect": "Cu on Be's site"}, "method": {"name": "HSE06 supercell at one k-point, with the atoms held where r²SCAN left them after a search in PBEsol, and corrected for its size", "program": "VASP 6.6.1, with our DFT code for the band gap and the permittivities, and pydefect 0.10.1 for the correction", "known_error": "Only two deep acceptors' levels were checked, which were 0.06 and 0.13 eV deeper than measured; it binds localised holes less deeply than our study in r²SCAN, by up to 2 eV in the widest gaps."}, "notes": ["Charges from +3 to −3 were calculated, in a supercell of 48 atoms whose images lie 10.3 Å apart. There, at one mean-value k-point, away from Γ, VASP relaxed 23 defect structures with PBEsol, and then, with r²SCAN, the best at each charge that the defect held. A relaxation stops, often at its first step in the second functional, once it is predicted to gain under 4 meV more in the first or 8 meV in the second, and that gain is counted. One that runs out of steps may have up to 50 meV left. The size correction (after Kumagai and Oba) uses a static permittivity of 7.9 to 8.3 by axis.", "Where Cu has a partly filled d or f shell, its levels are less sure, since its structures and spins come from semilocal functionals, and a hybrid too can misplace such a shell.", "Only the nearest neighbours are listed, so longer bonds may be left out.", "The remaining notes are on the crystal's structure and ground state.", "The gap in r²SCAN is typically 20 to 30% too narrow, by our tests.", "With spin–orbit coupling a gap in r²SCAN is usually too narrow, so it needn't be nearer the real one than the gap without."], "caution": "Some of these results are doubtful; see the notes after them.", "values": {"host_band_gap_eV": 2.92, "stable_charges": [0, -1], "further_charges_may_be_stable": true, "transition_levels": [{"charges": "0/-1", "above_valence_band_eV": null, "below_conduction_band_eV": null}]}, "structure": {"cell": {"a": 3.987, "c": 6.582}, "sites": [["Be", "2b", "1/3", "2/3", 0], ["Te", "2b", "1/3", "2/3", 0.3736]], "relaxed_in": "r²SCAN", "starting_structure": "a calculated one from the Materials Project"}, "ground_state": {"method": "r²SCAN", "program": "our DFT code", "energy_above_hull_meV_per_atom": 6, "magnetic_order": "none"}, "notes_on_the_results": {"notes": ["VASP then ran HSE06 on three of the defect's structures and on the perfect cell, with the atoms held. Those are the states that were stable in r²SCAN or might become so, with any other spin that lay lowest in PBEsol but that neither of the two could hold, and the hybrid hasn't tested any other charge. The valence-band top is the perfect cell's highest level, moved by r²SCAN's step from its k-point to the true top, and the gap of 2.9 eV is HSE06's by our DFT code. These values leave out spin–orbit coupling, which narrows the ground state's gap by 0.29 eV.", "As the Fermi level rises through the gap, the defect's charge goes from 0 to −1. (0/−1) isn't settled: at a charge of 0, the study in r²SCAN, with self-interaction taken out, traps its hole, and the hybrid binds it less than that study does, and by under 0.6 eV if at all, on a structure from that study. It isn't known whether the defect can turn positive.", "Counting from the valence-band top, the study from r²SCAN's energies, in the same gap, has (0/−1) at 0.46 eV. That study's energy at a charge of 0 isn't plain r²SCAN's, whose self-interaction tends to spread a carrier. The trapped hole's energy is taken from its orbital, as calculated in the same structure without that carrier.", "At a charge of −1, it has 4 Te at 2.53 Å, where Be had 4 Te at 2.45 Å.", "With self-interaction taken out, the study in r²SCAN traps a hole 0.46 eV from the valence-band top, at a charge of 0. Methods can differ by half an eV or more on such a carrier, even on one structure.", "These further numbers aren't settled. A state at a charge of 0 isn't counted, since a carrier is bound less than in r²SCAN with its self-interaction taken out. If it is counted, then by HSE06's own states, at 0 and −1, (0/−1) lies 0.28 eV above the valence-band top. The energy of so spread a hole depends on the cell. At its one k-point, the perfect crystal's highest filled level lies 0.35 eV below the valence-band top, and the hole gains up to 0.12 eV by exchange with itself.", "No starting structure put a second hole into the first one's distortion, so a state with two may lie lower than any here, which would deepen its level or add one.", "HSE06 often makes so wide a gap too narrow, by a few tenths of an eV or, in the widest, by over 2 eV, so levels may lie further from one edge or both than is given, and one just inside the true gap may be missed.", "The remaining notes are on the crystal's structure and ground state.", "The crystal lies 6 meV per atom above another structure of this formula, one from the Materials Project in space group F-43m."]}, "run_times": {"this_property": ["Our DFT code, r²SCAN single point (4 atoms, 144 k-points): 3 s on 4 vCPUs (AMD EPYC).", "Our DFT code, HSE06 single point (4 atoms, 144 k-points): 9 s on 16 vCPUs (AMD EPYC).", "Our DFT code, r²SCAN single point with band energies (4 atoms, 320 k-points, bands at 4 k-points): 8 s on 4 vCPUs (AMD EPYC).", "Our DFT code, r²SCAN DFPT Γ-point phonons, permittivity and Born charges with their ground state (4 atoms, 144 k-points, 600-point k-mesh for the density and further k-points of its own for the field's response): 31 s on 4 vCPUs (AMD EPYC).", "pydefect, finite-size charge corrections, 32 runs: 2 to 3 s each on 4 vCPUs (AMD EPYC), summing to 77 s.", "Its runs, timed or not, include those on the perfect crystal, and the semilocal search for the defect's structures."]}}